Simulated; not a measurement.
{"film": "amorphous In–Ga–Zn oxide (In:Ga:Zn = 4:1:1)", "defect": "one or two trapped holes", "series": "Trapped holes in amorphous In–Ga–Zn oxide (In:Ga:Zn = 4:1:1), from site to site", "method": "Plane-wave PAW DFT in our DFT code, at the one k-point (¼, ¼, ¼) and at the film's own fixed lattice. r²SCAN found the structures, with the middle of a smooth cutoff at 330 eV in the searches and then at 540 eV. HSE06, DD-PBE0 and HISS are single points at those structures, at 510 eV. DD-PBE0 has 1/ε∞ = 0.257 of exact exchange, by the film's calculated ε∞, and HISS is a double range-separated hybrid. An even number of electrons was relaxed without spin, and then tested for a lower magnetic state in r²SCAN, but not in the hybrids. \"HSE06, relaxed\" is no single point, but has each structure converged again in HSE06. At each charge DFT relaxed starting structures about the site. Where a first round of those gave a form of the wanted sort, with an even number of electrons, a learned potential proposed more. The lowest form of that sort was taken, which needn't be the lowest in the cell. Where hops were searched, it then settled, step by step, into any lower minimum that it reaches with its charge kept, either over less than 0.2 eV or, if that minimum is no hop away, by a way no higher than its lowest hop. The film wasn't annealed about it. No atom comes or goes, and charge 0 is the perfect film. At +2 two O are bonded, as a peroxide. The first starts lay within about 3.5 Å of the chosen O, and were followed wherever they relaxed to. At +1 one hole is trapped, within 4.2 Å of the chosen O, and may lie on other atoms. A single hole counts as trapped if two atoms have at least 0.45 of its spin in r²SCAN, by Hirshfeld's moments. r²SCAN tends to spread a hole, and to distort the film too little about it. It may find none where a hybrid would, and the hybrids' single points may bind one too weakly. That, or a missed form, would make the correlation energy U too low. So a hole was also relaxed in HSE06 directly, with the metals pushed back from one O near the defect, and the spin set there. It began from r²SCAN's lowest minimum, or from the form with no hole, and r²SCAN's starts may include its result. In \"HSE06, relaxed\", levels and comparisons between sites take the lower of the two forms, unless that hole went over 4.2 Å away. Where it's over 0.1 eV the lower, those comparisons leave out the other methods' values that involve this charge, as a film's means always do. They leave out those values in every method where HSE06's hole didn't stay at the defect, and r²SCAN's lies over 0.2 eV above one that spread or went elsewhere. A formation energy has the Fermi level at the same method's conduction edge and has Kumagai and Oba's correction for a charge's images. A level (q/q′) is the Fermi level at which those charges' lowest forms tie. Unless they say otherwise, levels are counted from the same method's conduction edge in the perfect cell, with its atoms at rest, so a positive one is in the band. The valence edge is that cell's highest filled level, and a level under it means that the holes would rather be in the band. Two charges' forms may lie at different places, and what is calculated from both then includes the energy of that move. The edges are from a 2×2×2 mesh through Γ. Electrons that spread over more than a quarter of the atoms are the band's, and give no value. Atoms' charges and spins, lengths and harmonic wavenumbers are r²SCAN's, the last with all but the defect's own atoms held. A free energy adds the ideal gases, those atoms' modes and an O₂'s spin states, less the chosen O's three modes for each O of the film that those atoms include or replace, and no other change in the film's vibrations or edges. To see whether the glass itself had relaxed, each of r²SCAN's forms was undone and relaxed, which can miss a gain. A form one hop away wasn't, and may include one. It's the end of a hop that was recorded, and others may end lower. In, Ga and Zn count as bonded to O, F or N within 2.65, 2.35 and 2.5 Å, and to Cl within 0.35 more. Two anions are bonded within 2.1 Å, or 2.3 with Cl. A metal's count of O leaves out an added O₂. Its bond to O is broken or made if it passes that length by 0.15 Å on both sides. Coordinates are in Å from the middle of the defect's anions, or from the O that has most of a lone hole, as are a form's distances to the chosen site and to other forms. The film's change leaves out any atom that is added or taken out, with its bonds.", "film's_making": "The film is modelled by 7 cubic, periodic and stoichiometric cells of 174 atoms, with no surface and no hydrogen of their own. A learned potential cooled each from a melt, at 10 K/ps from 1,900 to 700 K, at no pressure. 1 more of this film's cells was dropped for beginning to crystallise. r²SCAN relaxed the cells to zero pressure, though a cube keeps a shear stress of about 1 GPa, and aged them: it put a vacancy (neutral, and +2) or a proton at each O, or a hydride beside each metal atom, relaxed, undid that and relaxed again, and kept any form that was over 0.04 eV lower with no O–O or metal–metal bond. A wider search can still find lower ones. A sputtered or ALD film isn't made so, and its structure may differ.", "known_errors": "At 30 sites of ten such defects in three compositions, r²SCAN's search was repeated with up to twice the starts and other random shakes. Of their 55 forms, 51 kept their energy within 0.05 eV. The other four differed by 0.3 to 0.5 eV (20 to 35% of r²SCAN's mean gap), two each way, so a search can miss a lower form. In cells four times as large, relaxed again in r²SCAN at the lower cutoff and with no new search, 55 formation energies moved by 0.13 eV, and 39 levels by 0.12 (root mean squares; both about 9% of that gap). Those of charged added O, of two holes and of two trapped electrons moved by up to 0.5. One lone hole spread further there. At the same structures, 16 r²SCAN levels differed in VASP by 0.04 eV, and 47 formation energies by 0.08 (root mean squares; 3 and 6% of that gap). From each method's conduction edge, 27 two-electron levels of added O, and of N, F or Cl in an O's place, lay on average 0.60 eV higher in r²SCAN than in the RPA with G₀W₀'s edge, and 0.42 higher in HSE06 (20 and 14% of G₀W₀'s gap). DD-PBE0's and HISS's differed from the RPA's by 2 and 4% of it (root mean squares).", "lab_check": "No energy or level of this defect in an amorphous film was compared with a measurement, so those and their trends with composition are unchecked. We found no sound measured energy of a peroxide of In, Ga or Zn. In crystals, the enthalpies of making Li₂O₂, SrO₂ and BaO₂ from their metals' oxides and O₂ were compared with measured ones, at 298 K and with r²SCAN's harmonic modes. HSE06's were too high by 0.29 eV for each added O (a root mean square; 49% of their size), which misses our bar of 0.2 eV, DD-PBE0's by 49%, HISS's by 41% and r²SCAN's by 27%. HSE06's changes between metals were off by 17% of the measured changes, within our bar of 50%. In crystalline β-Ga₂O₃ a spin resonance is put down to a hole that traps itself on one O, though that is disputed. r²SCAN's search found none there, which is a miss. HSE06's direct relaxation was added after that, and so doesn't count, but traps one, with its level 0.14 eV (3% of the gap) over the valence edge. HSE06's gap of amorphous InGaZnO₄ is 21% under measured ones, and DD-PBE0's and HISS's are 8 to 9% over.", "cell": {"atoms": "In48 Ga12 Zn12 O102", "side_Å": 13.24, "film's_density_g/cm³": 6.37}, "site": "cell 7, site 74, an O that was chosen for having the largest share of its cell's highest filled level in r²SCAN, though its defect then led to a lower form of the cell", "that_O_in_the_perfect_film": {"its_metals_(and_how_many_O_each_has)": "Zn at 2.01 Å (5 O), Zn at 2.02 Å (5 O), In at 2.13 Å (5 O), In at 2.27 Å (6 O)", "Bader_charge_e": -1.28, "electron's_potential_energy_over_the_mean_at_O_eV": 0.66, "atoms_within_3.5_Å_of_it_xyz": "O 0.00 0.00 0.00; Zn 0.74 -1.22 1.41; Zn -1.22 1.48 0.65; In -1.42 -0.79 -1.37; In 1.73 -0.50 -1.38; O -2.60 0.78 -0.76; O 1.57 -2.40 -0.23; O -1.12 -1.75 2.00; O 0.26 -1.47 -2.47; O 0.55 2.85 0.30; O 2.82 1.01 -0.27; O 1.38 1.33 -2.53; Ga 1.76 2.41 -1.09; O 1.93 0.09 2.59; O -1.49 -2.90 -0.79"}, "cell's_gap_eV": {"r²SCAN": 1.06, "HSE06": 2.1, "DD-PBE0": 2.86, "HISS": 2.98, "HSE06, relaxed": 2.2}, "calculated_static_permittivity_in_the_correction": 14.0, "charges": [{"charge": "+2", "starting_structures": "48", "it_is": "a peroxide ion", "bonds": ["O–O at 1.496 Å"], "its_anions": [{"atom": "O", "its_metals_(and_how_many_O_each_has)": "In at 2.18 Å (5 O), In at 2.25 Å (5 O)", "Bader_charge_e": -0.72}, {"atom": "O", "its_metals_(and_how_many_O_each_has)": "Zn at 2.04 Å (4 O), In at 2.38 Å (6 O), In at 2.57 Å (6 O)", "Bader_charge_e": -0.69}], "from_the_chosen_site_Å": 4.98, "film's_change": {"furthest_move": "O by 1.45 Å", "move_over_0.5_Å": "1 O and 1 In", "bonds_broken": "1 In–O and 2 Zn–O", "bonds_made": "2 In–O"}, "atoms_within_3.5_Å_xyz": "O -0.59 -0.44 0.13; O 0.59 0.44 -0.13; Zn 0.36 0.59 -2.15; In -0.02 -2.51 -0.24; In -2.29 0.44 1.32; In 2.51 -0.53 0.90; In 0.64 2.96 0.38; O 1.37 -0.71 2.75; O 2.12 -2.39 -0.02; O -0.13 2.49 -2.09; O -2.90 1.85 -0.01; O 0.28 2.54 2.37; O 2.12 -0.12 -2.77", "its_own_atoms'_wavenumbers_cm⁻¹": [849, 469, 368, 276, 211, 155], "formation_energy_eV": {"r²SCAN": 1.99, "HSE06": 2.17, "DD-PBE0": 2.83, "HISS": 2.93, "HSE06, relaxed": 2.27}, "of_which_the_images'_correction_in_r²SCAN_eV": 0.4}, {"charge": "+1", "starting_structures": "11, of which 9 spread the hole over many atoms and 1 trapped their charge on other atoms", "atoms_with_at_least_0.1_of_the_hole's_spin": [{"atom": "O", "its_metals_(and_how_many_O_each_has)": "In at 2.15 Å (6 O), In at 2.15 Å (6 O), In at 2.25 Å (6 O)", "Bader_charge_e": -0.98, "spin": 0.53}, {"atom": "O", "its_metals_(and_how_many_O_each_has)": "In at 2.17 Å (6 O), In at 2.17 Å (6 O), In at 2.18 Å (6 O)", "Bader_charge_e": -1.07, "spin": 0.38, "from_the_first_Å": 2.46}], "from_the_chosen_site_Å": 3.15, "film's_change": {"furthest_move": "O by 0.43 Å", "bonds_broken": "1 Zn–O"}, "atoms_within_3.5_Å_xyz": "O 0.00 0.00 0.00; In 1.44 -0.99 1.26; In -1.38 -1.03 -1.29; In -0.26 2.05 -0.89; O 1.56 1.07 -1.57; O -0.07 -0.19 2.71; O -1.66 0.99 -1.97; Zn -1.27 1.44 2.10; O 2.30 0.91 1.51; O 0.42 -1.88 -2.28; O -1.91 2.39 0.52; O 2.71 -2.03 -0.04; O -1.74 -2.89 -0.36; O -3.35 -0.44 -0.28; O 0.40 -2.83 1.93", "formation_energy_eV": {"r²SCAN": 1.21, "HSE06": 1.6, "DD-PBE0": 1.94, "HISS": 2.17, "HSE06, relaxed": 1.65}, "of_which_the_images'_correction_in_r²SCAN_eV": 0.1, "the_hole_as_it_relaxed_in_HSE06_directly,_with_that_method's_lengths_and_spins": {"atoms_with_at_least_0.1_of_the_hole's_spin": [{"atom": "O", "its_metals_(and_how_many_O_each_has)": "Zn at 2.05 Å (5 O), Zn at 2.05 Å (5 O), In at 2.28 Å (5 O)", "spin": 0.79}, {"atom": "O", "its_metals_(and_how_many_O_each_has)": "Ga at 1.84 Å (4 O), Zn at 2.04 Å (5 O), In at 2.11 Å (4 O)", "spin": 0.11, "from_the_first_Å": 2.53}], "from_the_chosen_site_Å": 0.3, "from_the_other_charges'_forms_Å": {"+2": 4.9}, "film's_change": {"furthest_move": "O by 0.30 Å"}, "formation_energy_eV": {"HSE06, relaxed": 1.71}}}], "between_the_charges'_forms_in_r²SCAN_Å": {"+2 and +1": 5.6}, "levels_from_the_conduction_edge_eV": {"(+2/0)": {"r²SCAN": -1.0, "HSE06": -1.08, "DD-PBE0": -1.41, "HISS": -1.47, "HSE06, relaxed": -1.14}, "(+2/+1)": {"r²SCAN": -0.78, "HSE06": -0.57, "DD-PBE0": -0.88, "HISS": -0.77, "HSE06, relaxed": -0.62}, "(+1/0)": {"r²SCAN": -1.21, "HSE06": -1.6, "DD-PBE0": -1.94, "HISS": -2.17, "HSE06, relaxed": -1.65}}, "those_levels_over_the_valence_edge_eV": {"(+2/0)": {"r²SCAN": 0.06, "HSE06": 1.02, "DD-PBE0": 1.44, "HISS": 1.51, "HSE06, relaxed": 1.07}, "(+2/+1)": {"r²SCAN": 0.28, "HSE06": 1.54, "DD-PBE0": 1.97, "HISS": 2.21, "HSE06, relaxed": 1.58}, "(+1/0)": {"r²SCAN": -0.15, "HSE06": 0.5, "DD-PBE0": 0.92, "HISS": 0.81, "HSE06, relaxed": 0.55}}, "correlation_energy_U,_the_second_electron's_level_less_the_first's_eV": {"r²SCAN": -0.43, "HSE06": -1.03, "DD-PBE0": -1.06, "HISS": -1.4, "HSE06, relaxed": -1.02}, "notes": ["Adding this defect and undoing it lowered the cell by 0.28 eV in r²SCAN, so the search began again from the lower cell, in which the chosen O may have moved, and all values are counted from that.", "In r²SCAN the level (+1/0) is under the valence edge, so that charge's holes would rather be in the band."], "note_on_the_runs": "A run of rough relaxations has up to four, with the time of all and the steps of the longest.", "run_times": ["rough r²SCAN relaxations of a search, in our DFT code, 47 runs (174 atoms): 143 to 2,519 s each on 4 vCPUs (AMD EPYC, Intel Xeon).", "relaxations with a learned potential, and not DFT, 2 runs (174 atoms): 7 to 8 s each on one shared H100.", "r²SCAN relaxation and single point, in our DFT code, 3 runs (174 atoms): 176 to 706 s each on 8 vCPUs (AMD EPYC, Intel Xeon).", "single points in HSE06, DD-PBE0, HISS, with the search for lower states, in our DFT code, 3 runs (174 atoms): 44 to 124 s each on one H100.", "HSE06 relaxation and single point, in our DFT code, 4 runs (174 atoms): 33 to 83 s each on one H100.", "r²SCAN force constants by finite differences, in our DFT code, 2 runs (174 atoms): 199 to 797 s each on 8 vCPUs (AMD EPYC, Intel Xeon).", "r²SCAN relaxation and single point, in our DFT code (174 atoms): 15 s on one H200.", "rough r²SCAN relaxations of a search, in our DFT code (174 atoms): 11 s on one H200.", "single points in r²SCAN, HSE06, DD-PBE0, HISS, with the search for lower states, in our DFT code (174 atoms): 140 s on one H100.", "single points in HSE06, with the search for lower states, in our DFT code (174 atoms): 48 s on one H100."]}